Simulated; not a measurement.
{"material": "amorphous SiO₂/largely crystalline HfO₂ with an oxide layer of 75% Ta and 25% Lu", "family": "dipole layers between amorphous silica and largely crystalline hafnia", "design": {"dopant": "Lu", "codopant": "Ta", "share": 75}, "added_cations_1e14_per_cm2": {"Lu": 1.81, "Ta": 5.44}, "method": "Learned potentials made this structure. NEP89 quenched the two films, and PET-MAD relaxed them, and then, with every mass set to 25 u, melted the middle of the stack at 5000 K, held it at 3200 K for 4.5 ps, cooled it to 1400 K in 9 ps and then to 100 K, and relaxed it. r²SCAN at 500 eV (PAW, Γ point, dipole correction) then relaxed it for up to 12 steps, towards 0.12 eV/Å. Atoms tagged 0 stayed where the potentials put them, and those tagged 2 moved as one body. The undoped stacks' and crystalline oxides' values were calculated beforehand in the DFT code, with the same PAW files. A threshold shift is the vacuum step of a blank, which is the same stack with a layer of HfO₂, less this stack's.", "check_against_measurements": "This method missed its check: for six elements, differences between mean shifts were 0.32 V off, where 0.25 was allowed and predicting no change gives 0.44. That supports a large change's direction, and not its size. The other quantities are unchecked. No measured shift was compared for Lu.", "limits": "There is no silicon channel, gate metal or fixed charge, and the layer was put at the interface by hand. The potentials have no explicit long-range electrostatics. PET-MAD's energies favour large dipoles more than r²SCAN's do, so it probably exaggerates differences between layers. The slab's free faces can set its gap. The melt's height is fixed by an assumed volume for each oxide, which the added thickness mostly repeats.", "note": "This is one small glass. Its step scatters from glass to glass by 0.6 to 1.2 V, depending on the layer, so only the mean of many is a prediction. A state's shares are as the DFT code divides it among the atoms, and another division would give other shares.", "zero_of_the_shifts": "The blank only adds HfO₂ to HfO₂, which should shift nothing, yet its vacuum step lies 0.26 ± 0.05 V from that of the stack with no layer, for an unknown cause. So the zero of these shifts is unsure by about that much, and those from the blank were mostly more negative than the measured ones.", "threshold_shift_of_all_cells_V": {"mean": 0.035, "standard_error": 0.078, "cells": 127, "mean_from_the_stack_with_no_layer": 0.296}, "r2SCAN": {"vacuum_step_hafnia_less_silica_eV": -2.28, "slab_gap_eV": 3.523, "highest_filled_state_shares": {"Si": 0.03, "O": 0.92, "Hf": 0.0, "Ta": 0.01, "Lu": 0.05}, "lowest_empty_state_shares": {"Si": 0.01, "O": 0.37, "Hf": 0.04, "Ta": 0.58, "Lu": 0.0}, "threshold_shift_V": 0.772, "largest_force_left_eV_per_angstrom": 0.077, "dopants": {"Lu": {"effective_coordination_number": 4.08, "oxygen_bond_angstrom": 2.138, "share_of_its_oxygens_on_Si": 0.2, "share_of_its_oxygens_on_Hf": 0.5}, "Ta": {"effective_coordination_number": 4.87, "oxygen_bond_angstrom": 1.925, "share_of_its_oxygens_on_Si": 0.24, "share_of_its_oxygens_on_Hf": 0.44}}, "Si_O_Si_bridges": 44, "oxygens_on_one_Si": 8, "O_O_bonds": 0}, "structure_from_the_learned_potentials": {"cell_angstrom": [10.5, 10.5, 30.0], "elements": "Si O O O O O O Si O Si O O Si O Si Si O O O O O O O Si O Si Si Si O Si O O Si O Si O O O Si Si O O O O O O Si Si O O O O O O Si Si O O O O O Si Si O O O O Si O Si O Si O Hf Hf O Hf Hf Hf O O Hf Hf O O Hf Hf O Hf O O O O O O O Hf O Hf Hf O O O Hf O O O O O O Hf O O Hf O O O Hf O O O Hf O O O Hf O Hf O O O O O O O Hf Hf O Hf Hf O O O O Ta Lu O Ta Ta O O O O O O O Lu O O Ta O O O O Ta Ta O O O O", "tags": "00010101010100010110011010101001110000010110100111100011001011001011111012222121222122121121212221111221221122111111122222211221112121211221211111111111111111111111111111", "positions_angstrom": [[4.192, 7.309, 6.438], [10.113, 2.678, 7.114], [5.676, 0.878, 5.316], [4.153, 4.171, 12.114], [7.445, 2.252, 6.821], [4.209, 7.771, 12.965], [2.158, 2.069, 6.592], [5.374, 8.264, 12.016], [2.629, 6.923, 6.21], [10.149, 3.244, 14.726], [1.363, 6.406, 8.538], [2.638, 5.831, 10.705], [7.486, 5.762, 8.772], [6.693, 7.176, 8.659], [5.198, 10.013, 6.135], [8.5, 0.293, 9.945], [8.448, 8.192, 6.571], [7.706, 5.452, 10.335], [8.847, 7.793, 10.971], [10.499, 6.681, 6.17], [5.989, 3.708, 5.448], [3.92, 3.563, 9.67], [0.915, 7.998, 10.563], [3.377, 1.341, 7.388], [10.258, 9.024, 12.787], [1.363, 6.176, 6.91], [7.245, 2.109, 14.826], [5.959, 2.256, 6.198], [5.826, 9.72, 12.615], [1.162, 3.162, 7.274], [6.44, 9.789, 7.156], [8.662, 5.788, 12.731], [1.241, 6.431, 10.18], [9.86, 10.287, 10.674], [8.837, 1.728, 7.418], [5.156, 6.067, 6.078], [8.263, 9.516, 8.974], [6.666, 4.734, 7.818], [5.213, 7.354, 9.276], [10.268, 5.466, 12.681], [4.788, 8.552, 5.532], [4.915, 1.607, 11.848], [5.02, 5.893, 10.003], [4.737, 2.256, 7.298], [7.28, 0.619, 10.952], [1.644, 3.34, 8.829], [6.424, 5.077, 6.224], [6.223, 0.722, 12.169], [6.934, 1.421, 13.433], [9.784, 4.432, 15.795], [10.39, 3.95, 13.289], [8.926, 6.031, 8.089], [8.643, 1.626, 9.026], [3.774, 10.405, 6.804], [3.717, 2.593, 12.392], [7.941, 6.563, 11.517], [4.245, 7.67, 8.035], [7.83, 5.786, 5.723], [5.039, 8.478, 10.421], [1.404, 4.589, 6.587], [0.5, 6.573, 13.584], [10.126, 8.765, 11.209], [8.938, 6.659, 6.578], [8.978, 0.225, 6.806], [8.854, 2.249, 14.924], [2.813, 1.052, 8.885], [0.184, 5.535, 11.081], [2.686, 2.482, 9.739], [2.466, 2.261, 11.334], [3.942, 4.878, 10.642], [6.585, 7.191, 12.088], [8.029, 9.513, 7.364], [7.887, 9.028, 17.238], [9.56, 1.53, 24.258], [4.312, 9.364, 23.157], [0.813, 7.925, 24.681], [6.061, 1.528, 24.258], [0.676, 3.158, 18.918], [9.56, 6.78, 24.256], [4.324, 9.618, 21.061], [2.562, 8.247, 22.864], [7.81, 9.366, 23.16], [2.561, 6.776, 24.254], [6.152, 4.404, 19.403], [0.807, 5.484, 24.623], [0.811, 4.113, 23.155], [9.543, 5.82, 20.556], [7.806, 5.486, 24.63], [2.51, 0.457, 20.622], [0.744, 9.639, 21.044], [7.812, 2.679, 24.684], [3.589, 0.42, 15.891], [6.061, 2.999, 22.868], [2.517, 9.571, 19.109], [7.812, 7.928, 24.684], [4.31, 7.925, 24.683], [7.809, 4.116, 23.158], [5.444, 9.892, 18.815], [5.239, 0.586, 17.132], [6.166, 0.419, 20.518], [7.787, 9.738, 20.915], [2.561, 2.996, 22.863], [4.309, 2.676, 24.682], [4.169, 8.345, 19.453], [7.806, 0.237, 24.632], [9.549, 0.277, 22.673], [4.106, 1.632, 20.383], [4.132, 2.278, 17.364], [0.813, 2.675, 24.682], [2.556, 0.272, 22.672], [2.55, 5.613, 20.584], [5.763, 7.219, 18.714], [4.326, 6.914, 20.84], [4.547, 3.213, 19.198], [2.739, 4.188, 18.986], [0.845, 6.949, 20.865], [9.403, 1.864, 18.721], [0.811, 9.363, 23.156], [9.559, 8.251, 22.869], [6.056, 0.276, 22.672], [0.807, 0.234, 24.625], [4.311, 4.114, 23.155], [2.557, 5.522, 22.671], [7.834, 1.691, 20.767], [1.519, 2.126, 17.469], [6.061, 6.777, 24.257], [6.055, 5.525, 22.671], [6.18, 5.947, 20.647], [0.935, 1.657, 20.329], [0.827, 4.371, 20.849], [4.311, 0.234, 24.628], [4.776, 4.825, 17.357], [6.062, 8.25, 22.869], [10.335, 7.211, 16.074], [9.548, 5.526, 22.671], [7.825, 3.156, 19.336], [9.502, 0.446, 20.456], [9.56, 3.001, 22.869], [2.561, 1.527, 24.255], [0.818, 8.342, 19.398], [4.31, 5.483, 24.627], [7.869, 6.896, 20.616], [7.974, 4.37, 21.056], [4.201, 4.341, 21.04], [6.564, 7.807, 17.088], [3.898, 8.358, 14.885], [9.941, 9.773, 15.424], [2.632, 2.11, 15.806], [9.774, 5.846, 17.113], [6.904, 1.089, 16.08], [3.366, 2.301, 13.937], [7.394, 3.593, 17.319], [6.193, 1.788, 18.872], [5.964, 6.618, 15.643], [1.972, 8.98, 14.614], [0.874, 2.238, 15.014], [9.106, 0.23, 16.984], [7.801, 6.101, 17.093], [6.433, 3.55, 14.898], [2.853, 5.374, 17.127], [9.988, 9.808, 18.823], [9.945, 6.968, 18.747], [9.444, 4.458, 18.914], [5.312, 9.055, 16.375], [6.39, 4.778, 16.355], [0.294, 8.393, 14.474], [2.606, 6.96, 18.888], [2.798, 4.069, 15.831], [3.059, 6.875, 16.156], [0.996, 5.045, 17.612]]}, "structure_after_r2SCAN": {"cell_angstrom": [10.5, 10.5, 30.0], "elements": "Si O O O O O O Si O Si O O Si O Si Si O O O O O O O Si O Si Si Si O Si O O Si O Si O O O Si Si O O O O O O Si Si O O O O O O Si Si O O O O O Si Si O O O O Si O Si O Si O Hf Hf O Hf Hf Hf O O Hf Hf O O Hf Hf O Hf O O O O O O O Hf O Hf Hf O O O Hf O O O O O O Hf O O Hf O O O Hf O O O Hf O O O Hf O Hf O O O O O O O Hf Hf O Hf Hf O O O O Ta Lu O Ta Ta O O O O O O O Lu O O Ta O O O O Ta Ta O O O O", "tags": "00010101010100010110011010101001110000010110100111100011001011001011111012222121222122121121212221111221221122111111122222211221112121211221211111111111111111111111111111", "positions_angstrom": [[4.192, 7.309, 6.438], [10.113, 2.678, 7.114], [5.676, 0.878, 5.316], [4.305, 4.154, 12.053], [7.445, 2.252, 6.821], [4.437, 7.62, 12.984], [2.158, 2.069, 6.592], [5.51, 8.226, 12.003], [2.629, 6.923, 6.21], [10.556, 3.289, 14.618], [1.363, 6.406, 8.538], [2.728, 5.834, 10.7], [7.486, 5.762, 8.772], [6.693, 7.176, 8.659], [5.198, 10.013, 6.135], [8.605, 0.269, 9.92], [8.448, 8.192, 6.571], [7.773, 5.456, 10.332], [9.056, 7.764, 10.87], [10.499, 6.681, 6.17], [5.989, 3.708, 5.448], [3.942, 3.579, 9.617], [1.11, 8.028, 10.563], [3.377, 1.341, 7.388], [10.347, 9.082, 12.718], [1.363, 6.176, 6.91], [7.677, 2.114, 14.703], [5.959, 2.256, 6.198], [5.822, 9.717, 12.688], [1.162, 3.162, 7.274], [6.44, 9.789, 7.156], [8.857, 5.803, 12.696], [1.349, 6.457, 10.156], [10.028, 10.282, 10.532], [8.837, 1.728, 7.418], [5.156, 6.067, 6.078], [8.263, 9.516, 8.974], [6.666, 4.734, 7.818], [5.213, 7.354, 9.276], [10.465, 5.5, 12.592], [4.788, 8.552, 5.532], [5.152, 1.622, 11.748], [5.093, 5.891, 9.999], [4.737, 2.256, 7.298], [7.454, 0.463, 11.025], [1.644, 3.34, 8.829], [6.424, 5.077, 6.224], [6.373, 0.672, 12.184], [7.137, 1.336, 13.435], [10.169, 4.475, 15.679], [10.725, 3.996, 13.176], [8.926, 6.031, 8.089], [8.643, 1.626, 9.026], [3.774, 10.405, 6.804], [3.931, 2.571, 12.286], [8.127, 6.574, 11.467], [4.245, 7.67, 8.035], [7.83, 5.786, 5.723], [5.088, 8.471, 10.44], [1.404, 4.589, 6.587], [0.743, 6.635, 13.421], [10.286, 8.785, 11.134], [8.938, 6.659, 6.578], [8.978, 0.225, 6.806], [9.288, 2.245, 14.702], [2.813, 1.052, 8.885], [0.274, 5.545, 10.985], [2.717, 2.491, 9.716], [2.62, 2.227, 11.322], [4.015, 4.872, 10.61], [6.828, 7.306, 12.042], [8.029, 9.513, 7.364], [8.413, 9.103, 17.076], [10.149, 1.636, 24.09], [4.901, 9.469, 22.989], [1.403, 8.03, 24.513], [6.65, 1.634, 24.09], [1.25, 3.263, 18.807], [10.149, 6.885, 24.089], [4.892, 9.719, 20.903], [3.151, 8.353, 22.696], [8.399, 9.472, 22.992], [3.151, 6.882, 24.086], [6.723, 4.508, 19.231], [1.397, 5.59, 24.455], [1.4, 4.219, 22.987], [10.124, 5.931, 20.396], [8.395, 5.592, 24.462], [3.088, 0.549, 20.453], [1.329, 9.731, 20.876], [8.401, 2.784, 24.516], [4.079, 0.438, 15.792], [6.651, 3.105, 22.7], [3.1, 9.669, 18.937], [8.402, 8.034, 24.516], [4.9, 8.031, 24.515], [8.399, 4.222, 22.99], [6.026, 9.986, 18.7], [5.75, 0.63, 17.019], [6.755, 0.515, 20.367], [8.37, 9.838, 20.756], [3.15, 3.102, 22.695], [4.898, 2.781, 24.514], [4.75, 8.432, 19.295], [8.395, 0.343, 24.464], [10.138, 0.383, 22.505], [4.647, 1.742, 20.19], [4.704, 2.36, 17.177], [1.403, 2.781, 24.514], [3.146, 0.378, 22.504], [3.148, 5.721, 20.414], [6.343, 7.305, 18.592], [4.896, 7.015, 20.696], [5.118, 3.318, 19.012], [3.318, 4.314, 18.812], [1.441, 7.054, 20.706], [9.985, 1.963, 18.583], [1.401, 9.469, 22.988], [10.149, 8.357, 22.701], [6.646, 0.382, 22.504], [1.397, 0.34, 24.457], [4.9, 4.22, 22.987], [3.147, 5.628, 22.503], [8.421, 1.792, 20.61], [2.102, 2.173, 17.413], [6.65, 6.882, 24.089], [6.644, 5.631, 22.503], [6.765, 6.05, 20.471], [1.501, 1.757, 20.21], [1.42, 4.471, 20.693], [4.901, 0.34, 24.46], [5.347, 4.946, 17.17], [6.651, 8.355, 22.701], [10.844, 7.271, 15.918], [10.138, 5.632, 22.504], [8.391, 3.254, 19.171], [10.094, 0.55, 20.293], [10.15, 3.106, 22.701], [3.15, 1.633, 24.087], [1.4, 8.438, 19.228], [4.9, 5.589, 24.459], [8.458, 7.0, 20.476], [8.546, 4.48, 20.888], [4.793, 4.439, 20.868], [7.117, 7.859, 16.928], [4.265, 8.662, 14.74], [10.439, 9.841, 15.333], [3.119, 2.179, 15.722], [10.307, 5.908, 16.979], [7.417, 1.132, 16.006], [3.695, 2.247, 13.842], [7.943, 3.634, 17.166], [6.753, 1.884, 18.739], [6.682, 6.668, 15.452], [2.327, 9.102, 14.256], [1.302, 2.355, 15.013], [9.609, 0.331, 16.856], [8.352, 6.149, 17.07], [6.925, 3.577, 14.756], [3.412, 5.485, 16.933], [10.55, 9.897, 18.669], [10.541, 7.05, 18.599], [10.027, 4.547, 18.771], [5.772, 9.067, 16.321], [6.972, 4.841, 16.18], [0.663, 8.454, 14.292], [3.191, 7.047, 18.714], [3.351, 4.126, 15.68], [3.586, 7.009, 15.982], [1.552, 5.113, 17.397]]}, "run_times": ["melt and quench of 2 cells with the learned potential PET-MAD, 64 runs (170 atoms): 3,289 to 6,056 s each on 4 vCPUs (AMD EPYC, Intel Xeon).", "r²SCAN relaxation, 127 runs (170 atoms): 133 to 1,243 s each on 16 vCPUs (AMD EPYC, Intel Xeon).", "HSE06 single point, 4 runs (170 atoms): 658 to 1,104 s each on 16 vCPUs (AMD EPYC, Intel Xeon)."]}